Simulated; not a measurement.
{"formula": "TiNb3O6", "space_group": "R-3", "property": "barrier to an ion's migration", "of": {"ion": "O", "charge": -2, "mechanism": "vacancy", "path": "the easiest"}, "method": {"name": "r²SCAN+U (U = 1.4 eV on Ti) in a supercell, on paths from nudged elastic bands in the learned potential PET-MAD", "program": "The DFT code, with UPET 0.3.1 and ASE 3.30 for the paths", "known_error": "For doubly charged ions in crystals without moments we have compared only four barriers with measurements, which plain r²SCAN missed by 0.1 to 0.3 eV, three of them too low."}, "notes": ["The remaining notes are on the crystal's structure and ground state.", "In our tests on oxides, the gap in r²SCAN with a U missed measured ones by 0.5 eV on average, and was about as often too wide as too narrow."], "values": {"barrier_eV": null}, "structure": {"cell": {"a": 7.934, "c": 14.419}, "sites": [["Ti", "6c", 0, 0, 0.2265], ["Nb", "18f", 0.0213, 0.2168, 0.4223], ["O", "18f", 0.027, 0.2062, 0.6733], ["O", "18f", 0.0771, 0.2376, 0.1665]], "relaxed_in": "r²SCAN+U (U = 1.4 eV on Ti)", "starting_structure": "a calculated one from the Materials Project"}, "ground_state": {"method": "r²SCAN+U", "program": "dft", "energy_above_hull_meV_per_atom": 0, "magnetic_order": "none"}, "notes_on_the_results": {"notes": ["No barrier is given, since with the charge of O as a simple ion, the vacancy's supercell has no gap left, so either that isn't its charge or the supercell is too small.", "The search ran in the learned potential PET-MAD, in a supercell of 80 atoms that repeats every 10.3 Å, with the crystal's lattice held. The vacancy is made by removing O²⁻, against a uniform background charge.", "As the potential relaxes it in this supercell, without DFT, the vacancy is lowest at O1. It is 0.51 eV higher at O2.", "Energies are counted from the vacancy's lowest form, and the potential's values, in the same supercell, are in brackets. Those come from structures that the potential relaxed and DFT didn't. The vacancy's hops calculated in r²SCAN+U are one from O1 to O2, of 2.66 Å, with its saddle at 1.04 eV (1.72); one from O1 to O1, of 2.67 Å in the ab plane, at 1.31 eV (1.67); one from O2 to O2, of 2.97 Å in the ab plane, at 1.73 eV (1.96).", "DFT's steps broke off before they had settled the saddle at 1.73 eV, so that energy is only the last step's, and is no result. The potential's own energies, on structures that it relaxed and DFT didn't, give 1.96 eV in this supercell. DFT has no energy for the saddle that limits the path, and each figure that it has comes from a run that broke down, so it is no result.", "In the supercell the potential has 1.96 eV for the saddle that limits its own easiest path, and on the same structures, with no atom moved, a second potential, PET-OMat, has 2.15 eV."]}, "run_times": {"this_property": ["The learned potential PET-MAD, relaxations and nudged elastic bands for a vacancy's hops (79 atoms, at least 8 paths, minima and saddles relaxed again with 319 atoms): 21 min on 16 vCPUs (AMD EPYC).", "The learned potential PET-MAD, finite-difference Hessian to precondition DFT's steps, 4 runs (79 atoms): 88 to 94 s each on 4 vCPUs (AMD EPYC), summing to 6.1 min.", "r²SCAN+U single point, 25 runs (79 atoms, 2×2×2 k-mesh, charged cell): 20 to 31 s each on 16 vCPUs (AMD EPYC), summing to 11 min.", "Together these used 9.0 vCPU-hours."]}}